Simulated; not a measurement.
{"formula": "NaYb(CO3)F2", "space_group": "Pnma", "property": "band gap and magnetic moments under pressure", "method": {"name": "r²SCAN, from cells of slightly less and more volume with the shape and atoms relaxed, at 0 K", "program": "dft", "known_error": "In our tests of r²SCAN on nine mostly stiff crystals without moments, the gap's dE/d ln V was on average 1.0 eV from the measured one and its dE/dP 7 meV per GPa, though a soft crystal's error per GPa can be many times that, and those tests say nothing of a magnet's slopes."}, "notes": ["The slopes leave out spin–orbit coupling, which can change them.", "The remaining notes are on the crystal's structure and ground state.", "r²SCAN binds trivalent Yb too weakly, by about 0.6 eV for each Yb atom beyond its usual error, and divalent YbCl₂ by 0.4, in our tests against measurement. It also puts Yb's filled 4f levels too high, which narrows the gap of a compound of divalent Yb or closes it.", "Beside the open 4f shell of trivalent Ce, Eu or Yb, the gap in r²SCAN usually opens at the 4f levels, and was 4 to 8 times too narrow in our tests on five oxides.", "With spin–orbit coupling a gap in r²SCAN is usually too narrow, so it needn't be nearer the real one than the gap without.", "r²SCAN can choose the wrong magnetic order, or give one to a crystal that really has none."], "caution": "Some of these results are doubtful; see the notes after them.", "structure": {"cell": {"a": 6.236, "b": 6.88, "c": 9.108}, "sites": [["Na", "4c", 0.1691, 0.25, 0.2176], ["Yb", "4c", 0.0121, 0.25, 0.5757], ["C", "4c", 0.4574, 0.25, 0.5603], ["O", "4c", 0.1586, 0.25, 0.9553], ["O", "4c", 0.3325, 0.25, 0.4481], ["O", "4c", 0.3649, 0.25, 0.6877], ["F", "8d", 0.0441, 0.5593, 0.6307]], "relaxed_in": "r²SCAN", "starting_structure": "a measured one from the Crystallography Open Database"}, "values": {"gap_slope_with_pressure_meV_per_GPa": 21.3, "gap_slope_with_log_volume_eV": -1.61, "least_direct_gap_slope_with_log_volume_eV": -1.27, "log_moment_slope_with_log_volume": 0.03, "hydrostatic_bulk_modulus_GPa": 75.5}, "ground_state": {"method": "r²SCAN", "program": "dft", "energy_above_hull_meV_per_atom": 0, "band_gap_eV": 0.97, "band_gap_with_spin_orbit_eV": 0.81, "magnetic_order": "ferromagnetic", "kind_of_order_is_decided_in_this_method": false}, "notes_on_the_results": {"notes": ["With 2% less and more volume (steps of 0.02 in ln V), and the shape and atoms relaxed, in the same magnetic order, the pressure changes by +1.58 and −1.44 GPa, which is a bulk modulus of 75.5 GPa. Each 1% of volume changes a by 0.19%, b by 0.42% and c by 0.39%.", "The r²SCAN gap changes by +31 meV when squeezed and by −34 meV when stretched, so dE/d ln V is −1.61 eV and dE/dP is 21.3 meV per GPa.", "The least direct gap changes by +24 meV when squeezed and by −27 meV when stretched, so its dE/d ln V is −1.27 eV and its dE/dP is 16.8 meV per GPa.", "The integral of the spin density's size, which is 0.13 μB per atom, changes by −0.06% when squeezed and by +0.08% when stretched, so d ln m/d ln V is 0.03. The net moment doesn't change.", "Its elastic constants didn't settle whether the structure is mechanically stable, and these results are for it with its symmetry kept.", "The remaining notes are on the crystal's structure and ground state.", "The magnetic order is undecided, since the lowest states are too close to rank with confidence.", "The ground state's band edges weren't searched for again with spin–orbit coupling, so its gap with that may be too wide."]}, "run_times": {"this_property": ["r²SCAN relaxation in a fixed cell, 6 runs (32 atoms, 96 k-points, spin-polarised): from 2.0 min (2 steps) to 7.1 min (8 steps) on 16 vCPUs, summing to 26 min.", "r²SCAN single point with band energies, 3 runs (32 atoms, 96 k-points, spin-polarised): from 25 s to 78 s (both of those: bands at 49 k-points) on 16 vCPUs, summing to 2.2 min.", "Together these used 7.6 vCPU-hours."]}}